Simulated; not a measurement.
{"formula": "Ra2CrNbO6", "space_group": "Fm-3m", "property": "altermagnetism and spin splitting", "method": {"name": "r²SCAN+U (U = 1 eV on Cr)", "program": "dft", "known_error": "Its classing of a given order agreed with a second analysis for all 137 antiferromagnets in our tests, so it is as sure as the calculated order and structure."}, "notes": ["These values belong to the calculated collinear order, which may well not be the real one, and another order would have others.", "The values leave out spin–orbit coupling.", "The remaining notes are on the crystal's structure and ground state.", "Nearly all the compounds of Ra from which the hull is built are copies of like elements' compounds, so a missing competing phase is likelier than usual.", "In our tests on oxides, the gap in r²SCAN with a U missed measured ones by 0.5 eV on average, and was about as often too wide as too narrow.", "r²SCAN+U can choose the wrong magnetic order, or give one to a crystal that really has none."], "caution": "The crystal's structure or ground state is in some doubt; see the notes after the results.", "structure": {"cell": {"a": 8.171}, "sites": [["Ra", "8c", 0.25, 0.25, 0.25], ["Cr", "4a", 0, 0, 0], ["Nb", "4b", 0.5, 0.5, 0.5], ["O", "24e", 0.2528, 0, 0]], "relaxed_in": "r²SCAN+U (U = 1 eV on Cr)", "starting_structure": "a guess, made by putting other elements into a known structure and scaling its cell"}, "values": {"is_altermagnet": false, "largest_spin_moment_within_a_sphere_μB": 2.48}, "ground_state": {"method": "r²SCAN+U", "program": "dft", "energy_above_hull_meV_per_atom": 26, "magnetic_order": "antiferromagnetic"}, "notes_on_the_results": {"notes": ["In the calculated order, spins are opposed in 2/3 of the Cr–Cr pairs at 5.78 Å and in none at 8.17 Å. The real crystal's pattern can be another.", "It isn't an altermagnet, since a translation takes one spin's atoms to the other's, which makes the two spins' bands the same at every k-point. None of the orders that were searched is one.", "The remaining notes are on the crystal's structure and ground state.", "The crystal lies 26 meV per atom above another structure of this formula, one built by analogy with a form of Ba₂CrNbO₆, in space group P6_3/mmc.", "In rougher runs, whose k-points may differ, another magnetic order lies only 1.4 meV per Cr above the one that is given, and has a gap in r²SCAN+U that is about 0.5 eV wider."]}}